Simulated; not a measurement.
{"formula": "Ba2MgGe2O7", "space_group": "P-42_1m", "property": "point defect", "of": {"defect": "Ni on Mg's site"}, "method": {"name": "HSE06 supercell at one k-point, with the atoms held where r²SCAN left them after a search in PBEsol, and corrected for its size", "program": "VASP 6.6.1, with our DFT code for the band gap and the permittivities, and pydefect 0.10.1 for the correction", "known_error": "Twelve levels of V to Ni in five semiconductors, none an oxide or halide, lay 0.2 eV too near the valence band on average and up to 0.75."}, "notes": ["Charges from +2 to −2 were calculated, in a supercell of 48 atoms whose images lie 10.1 Å apart. There, at one mean-value k-point, away from Γ, VASP relaxed 25 defect structures with PBEsol, and then, with r²SCAN, the best at each charge that the defect held. A relaxation stops, often at its first step in the second functional, once it is predicted to gain under 4 meV more in the first or 8 meV in the second, and that gain is counted. One that runs out of steps may have up to 50 meV left. The size correction (after Kumagai and Oba) uses a static permittivity of 7.7 to 8.9 by axis.", "VASP then ran HSE06 on five of the defect's structures and on the perfect cell, with the atoms held. Those are the states that were stable in r²SCAN or might become so, with any other spin that lay lowest in PBEsol but that neither of the two could hold, and the hybrid hasn't tested any other charge. The valence-band top is the perfect cell's highest level, moved by r²SCAN's step from its k-point to the true top, and the gap of 5.5 eV is HSE06's by our DFT code.", "Where Ni has a partly filled d or f shell, its levels are less sure, since its structures and spins come from semilocal functionals, and a hybrid too can misplace such a shell.", "An electron that might trap itself beside it wasn't sought. Only the nearest neighbours are listed, so longer bonds may be left out.", "The remaining notes are on the crystal's structure and ground state.", "The gap in r²SCAN is typically 20 to 30% too narrow, by our tests."], "caution": "Some of these results are doubtful; see the notes after them.", "values": {"host_band_gap_eV": 5.52, "stable_charges": [1, 0, -1], "transition_levels": [{"charges": "+1/0", "above_valence_band_eV": 1.82, "below_conduction_band_eV": 3.7}, {"charges": "0/-1", "above_valence_band_eV": 5.44, "below_conduction_band_eV": 0.07}]}, "structure": {"cell": {"a": 8.388, "c": 5.562}, "sites": [["Ba", "4e", 0.1651, 0.6651, 0.4911], ["Mg", "2a", 0, 0, 0], ["Ge", "4e", 0.3589, 0.8589, 0.0421], ["O", "2c", 0, 0.5, 0.8394], ["O", "4e", 0.3612, 0.8612, 0.7315], ["O", "8f", 0.0792, 0.1829, 0.8142]], "relaxed_in": "r²SCAN", "starting_structure": "a calculated one from the Materials Project"}, "ground_state": {"method": "r²SCAN", "program": "our DFT code", "energy_above_hull_meV_per_atom": 0, "magnetic_order": "none"}, "notes_on_the_results": {"notes": ["As the Fermi level rises through the gap, the defect's charge goes from +1 to 0, then −1. (+1/0) lies 1.82 eV above the valence-band top and 3.70 eV below the conduction-band bottom. (0/−1) lies 5.44 eV above the valence-band top and 0.07 eV below the conduction-band bottom.", "Counting from the valence-band top, the study from r²SCAN's energies, in the same gap, has (+2/+1) at 0.31 eV; (+1/0) at 2.27 eV; (0/−1) at 5.22 eV; (−1/−2) at 5.43 eV.", "At a charge of 0, with two unpaired electrons and 91% of the atoms' spin on one Ni, it has 4 O at 1.93 to 1.96 Å, where Mg had 4 O at 1.97 Å. At a charge of −1, with one unpaired electron and 94% of the atoms' spin on one Ni, it has 3 O at 1.90 to 2.01 Å, where Mg had 4 O at 1.97 Å (of which 1 O is now 2.52 Å away), and lies 0.5 Å off the site. At a charge of +1, with three unpaired electrons and 73% of the atoms' spin on one Ni, it has 4 O at 1.85 Å, where Mg had 4 O at 1.97 Å.", "In r²SCAN another spin lay about as low at a charge of +2. The hybrid may not have been run with that spin, so such a charge may be more stable than it seems here.", "The level (0/−1) lies so near the conduction-band bottom that the charge −1 may not be stable. In the study in r²SCAN, the last electron at a charge of −1 is bound hardly more deeply, if at all, than one that traps itself in the perfect crystal, which gains perhaps 0.24 eV with its self-interaction avoided. So it may belong or pass to the host, and that charge may not be stable. HSE06 often makes so wide a gap too narrow, by a few tenths of an eV or, in the widest, by over 2 eV, so levels may lie further from one edge or both than is given, and one just inside the true gap may be missed."]}, "run_times": {"this_property": ["Our DFT code, r²SCAN single point (24 atoms, 24 k-points): 16 s on 4 vCPUs (AMD EPYC).", "Our DFT code, HSE06 single point with band energies (24 atoms, 16 k-points, bands at 1 k-point): 65 s on 16 vCPUs (AMD EPYC).", "Our DFT code, r²SCAN single point with band energies (24 atoms, 54 k-points, bands at 4 k-points): 25 s on 4 vCPUs (AMD EPYC).", "Our DFT code, r²SCAN DFPT Γ-point phonons, permittivity and Born charges with their ground state (24 atoms, 24 k-points, further k-points of its own for the field's response): 76 s on 16 vCPUs (AMD EPYC).", "pydefect, finite-size charge corrections, 29 runs: 2 to 3 s each on 4 vCPUs (AMD EPYC), summing to 61 s.", "Its runs, timed or not, include those on the perfect crystal, and the semilocal search for the defect's structures."]}}